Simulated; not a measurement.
{"formula": "Y2PdZn7", "space_group": "P-4m2", "property": "relaxed structure and formation energy", "method": {"name": "r²SCAN", "program": "dft", "known_error": "On alloys and other crystals with few anions or none in our tests, it missed measured formation enthalpies by 0.05 eV per atom and volumes by 1.5% on average. Its competing phases and elements may have used any of our builds. Put on one zero, their energies agreed within 0.13 meV per atom in nine of ten, but about one magnetic run in fifty ended in another state."}, "notes": ["The hull is built from a list of measured and predicted phases of these elements, in the same method. Most of those were relaxed by a learned potential and then loosely by DFT, which in a few left the potential's cell as it was.", "In our tests the cohesive energies of 22 transition metals missed by 0.4 eV per atom on average, and a compound carries its elements' errors in proportion.", "The states at the Fermi level are averaged over about 0.1 eV.", "A label such as Zn1 counts that element's sites, in the structure's order.", "The formation energy is relative to hcp Y (ferromagnetic in r²SCAN, unlike the real metal; the moments lower that metal by about 40 meV per Y atom), fcc Pd (ferromagnetic in r²SCAN, unlike the real metal; the moments lower that metal by about 10 meV per Pd atom) and hcp Zn.", "Our list of phases has no other structure of this formula, so none was compared."], "values": {"formation_energy_eV_per_atom": -0.421, "energy_above_hull_meV_per_atom": 46, "cohesive_energy_eV_per_atom": 2.69, "band_gap_eV": 0.0, "states_at_fermi_level_per_eV_per_atom": 0.51, "unenhanced_sommerfeld_coefficient_mJ_per_K2_per_mol_of_atoms": 1.2, "density_g_per_cm3": 6.96, "volume_Å3_per_atom": 17.71, "magnetic_order": "none", "dimensions_of_bonding": 3, "is_polar": false, "nearest_neighbours_Å": {"Zn–Zn": 2.42, "Pd–Zn": 2.52, "Y–Zn": 3.11}, "neighbours": {"Y": "14 Zn at 3.11 to 3.39 Å and 2 Pd at 3.39 Å", "Pd": "8 Zn (4 at 2.52 and 4 at 2.87 Å) and 4 Y at 3.39 Å [distorted cuboctahedron]", "Zn1": "4 Zn at 2.52 Å, 4 Pd at 2.87 Å and 4 Y at 3.39 Å [distorted cuboctahedron]", "Zn2 and Zn3": "8 Zn (4 at 2.50 and 4 at 2.87 Å) and 4 Y at 3.33 Å [distorted cuboctahedron]", "Zn4": "5 Zn (1 at 2.42 and 4 at 2.50 Å) and 4 Y at 3.11 Å", "Zn5": "3 Zn (1 at 2.42 and 2 at 2.52 Å), 2 Pd at 2.52 Å and 4 Y at 3.12 Å"}, "lowest_mixture_of_other_formulas": [{"formula": "Y3Zn11", "space_group": "Immm", "share_of_atoms": 0.7, "formation_energy_eV_per_atom": -0.381, "structure_is_from": "the Materials Project"}, {"formula": "YPd2Zn3", "space_group": "P6/mmm", "share_of_atoms": 0.3, "formation_energy_eV_per_atom": -0.668, "structure_is_by_analogy": true}], "energy_above_that_mixture_meV_per_atom": 46}, "structure": {"cell": {"a": 4.065, "c": 10.713}, "sites": [["Y", "2g", 0, 0.5, 0.2536], ["Pd", "1a", 0, 0, 0], ["Zn", "1b", 0.5, 0.5, 0], ["Zn", "1c", 0.5, 0.5, 0.5], ["Zn", "1d", 0, 0, 0.5], ["Zn", "2g", 0, 0.5, 0.6351], ["Zn", "2g", 0, 0.5, 0.8607]], "relaxed_in": "r²SCAN", "before_relaxation": {"source": "a calculated one from the Alexandria database", "space_group": "P-4m2", "cell": {"a": 4.058, "c": 11.076}, "sites": [["Y", "2g", 0, 0.5, 0.2513], ["Pd", "1a", 0, 0, 0], ["Zn", "1b", 0.5, 0.5, 0], ["Zn", "1c", 0.5, 0.5, 0.5], ["Zn", "1d", 0, 0, 0.5], ["Zn", "2g", 0, 0.5, 0.6389], ["Zn", "2g", 0, 0.5, 0.8588]]}}, "notes_on_the_results": {"notes": ["DFT reaches this structure both by itself and after a learned potential has taken the relaxation's first steps. No distortion of lower symmetry was looked for, except any that an order of spins or orbitals brings, so the crystal may be unstable against one.", "No lower state came from starting with parallel or opposed spins."]}, "run_times": {"relaxation_and_ground_state": ["The learned potential PET-MAD, first guess at the structure, which DFT may not use (10 atoms): 12 s on 4 vCPUs (AMD EPYC).", "r²SCAN single point, 9 runs (10 atoms): from 9 s to 24 s (both of those: 196 k-points, spin-polarised, light settings) on 4 vCPUs (AMD EPYC), summing to 2.2 min.", "r²SCAN single point, 4 runs (20 atoms, spin-polarised, light settings): from 16 s to 28 s (both of those: 108 k-points) on 16 vCPUs (AMD EPYC), summing to 82 s.", "r²SCAN relaxation (10 atoms, 256 k-points, 7 steps): 15 s on 16 vCPUs (Intel Xeon).", "r²SCAN relaxation (10 atoms, 100 k-points, 4 steps): 7 s on 4 vCPUs (AMD EPYC).", "r²SCAN single point with band energies (10 atoms, 256 k-points, bands at 126 k-points): 11 s on 16 vCPUs (AMD EPYC).", "Together these used 39 vCPU-minutes."]}}